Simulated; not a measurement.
{"material": "amorphous SiO₂/largely crystalline HfO₂ with an oxide layer of 75% Ta and 25% Sc", "family": "dipole layers between amorphous silica and largely crystalline hafnia", "design": {"dopant": "Sc", "codopant": "Ta", "share": 75}, "added_cations_1e14_per_cm2": {"Sc": 1.81, "Ta": 5.44}, "method": "Learned potentials made this structure. NEP89 quenched the two films, and PET-MAD relaxed them, and then, with every mass set to 25 u, melted the middle of the stack at 5000 K, held it at 3200 K for 4.5 ps, cooled it to 1400 K in 9 ps and then to 100 K, and relaxed it. r²SCAN at 500 eV (PAW, Γ point, dipole correction) then relaxed it for up to 12 steps, towards 0.12 eV/Å. Atoms tagged 0 stayed where the potentials put them, and those tagged 2 moved as one body. The undoped stacks' and crystalline oxides' values were calculated beforehand in the DFT code, with the same PAW files. A threshold shift is the vacuum step of a blank, which is the same stack with a layer of HfO₂, less this stack's.", "check_against_measurements": "This method missed its check: for six elements, differences between mean shifts were 0.32 V off, where 0.25 was allowed and predicting no change gives 0.44. That supports a large change's direction, and not its size. The other quantities are unchecked. Measured with Sc alone, in other stacks: −0.05 V for a whole film of its oxide, with fixed charge taken out (Adachi et al., ECS Transactions 11(4), 157, 2007).", "limits": "There is no silicon channel, gate metal or fixed charge, and the layer was put at the interface by hand. The potentials have no explicit long-range electrostatics. PET-MAD's energies favour large dipoles more than r²SCAN's do, so it probably exaggerates differences between layers. The slab's free faces can set its gap. The melt's height is fixed by an assumed volume for each oxide, which the added thickness mostly repeats.", "note": "This is one small glass. Its step scatters from glass to glass by 0.6 to 1.2 V, depending on the layer, so only the mean of many is a prediction. A state's shares are as the DFT code divides it among the atoms, and another division would give other shares.", "zero_of_the_shifts": "The blank only adds HfO₂ to HfO₂, which should shift nothing, yet its vacuum step lies 0.26 ± 0.05 V from that of the stack with no layer, for an unknown cause. So the zero of these shifts is unsure by about that much, and those from the blank were mostly more negative than the measured ones. This layer's mean shift is negative from the blank and positive from the stack with no layer, so the calculation doesn't show which way it moves a threshold.", "threshold_shift_of_all_cells_V": {"mean": -0.075, "standard_error": 0.071, "cells": 124, "mean_from_the_stack_with_no_layer": 0.193}, "r2SCAN": {"vacuum_step_hafnia_less_silica_eV": -0.781, "slab_gap_eV": 3.967, "highest_filled_state_shares": {"O": 0.95, "Si": 0.0, "Hf": 0.04, "Ta": 0.0, "Sc": 0.0}, "lowest_empty_state_shares": {"O": 0.31, "Si": 0.0, "Hf": 0.07, "Ta": 0.58, "Sc": 0.03}, "threshold_shift_V": -0.768, "largest_force_left_eV_per_angstrom": 0.075, "dopants": {"Sc": {"effective_coordination_number": 6.12, "oxygen_bond_angstrom": 2.16, "share_of_its_oxygens_on_Si": 0.0, "share_of_its_oxygens_on_Hf": 0.69}, "Ta": {"effective_coordination_number": 5.29, "oxygen_bond_angstrom": 1.952, "share_of_its_oxygens_on_Si": 0.17, "share_of_its_oxygens_on_Hf": 0.67}}, "Si_O_Si_bridges": 44, "oxygens_on_one_Si": 8, "O_O_bonds": 0}, "structure_from_the_learned_potentials": {"cell_angstrom": [10.5, 10.5, 30.0], "elements": "O O Si O O O O O O O Si O O O Si Si O O Si Si O O Si Si O O Si O Si Si O Si Si Si Si Si O Si Si O Si O Si O O O O O Si O O O O O O Si O O O O O O O Si O O Si O O O O O Hf O O Hf O O O O O Hf Hf Hf O Hf O O O O Hf O O O Hf O O Hf Hf O O O O O O O Hf O O O Hf Hf Hf O O O O O O O O Hf O O O Hf Hf Hf O Hf O Hf O O Hf O O O O Hf Hf Hf O O O Ta Ta O Ta O Ta O O Ta Ta Sc O O O O O O Sc O O O O O O O", "tags": "01011101001011010000100101111100011100000000010100001111011111011111100021121221221111222221221111221121121221112112212122112112122221121122122111111111111111111111111111", "positions_angstrom": [[8.918, 8.432, 8.56], [3.458, 10.297, 12.476], [9.775, 1.052, 7.326], [7.842, 10.066, 10.357], [1.237, 10.372, 10.775], [5.605, 0.67, 11.235], [4.837, 8.443, 8.158], [10.158, 7.614, 13.137], [6.283, 1.078, 8.774], [0.777, 1.049, 6.739], [5.846, 7.866, 13.664], [5.702, 6.305, 5.729], [1.788, 1.952, 9.508], [5.089, 6.657, 10.185], [7.134, 6.383, 6.602], [2.538, 9.63, 11.328], [3.78, 4.45, 5.474], [2.109, 9.531, 5.614], [1.842, 8.138, 6.455], [5.511, 2.351, 8.128], [9.979, 8.429, 10.783], [2.535, 3.349, 7.428], [4.111, 5.93, 6.125], [8.073, 3.793, 10.641], [6.579, 3.515, 7.905], [1.936, 8.24, 11.898], [0.537, 1.161, 10.13], [3.116, 5.413, 12.29], [0.442, 7.58, 11.729], [8.538, 8.618, 10.098], [4.159, 5.885, 7.749], [8.142, 3.76, 7.627], [2.794, 3.078, 8.997], [10.264, 2.985, 12.465], [1.864, 4.897, 11.361], [0.149, 7.517, 14.671], [8.94, 2.442, 7.027], [2.239, 0.499, 6.312], [9.228, 8.556, 6.969], [8.087, 7.658, 6.2], [5.133, 6.892, 8.592], [8.111, 5.044, 6.602], [3.501, 2.99, 6.164], [4.367, 2.756, 9.197], [4.866, 2.257, 6.654], [9.106, 3.983, 11.881], [2.849, 6.98, 5.806], [6.882, 4.858, 10.898], [3.508, 9.333, 8.487], [3.264, 0.193, 7.593], [6.653, 6.576, 8.144], [2.259, 8.384, 8.024], [7.573, 7.457, 10.671], [0.78, 6.096, 11.164], [1.184, 3.763, 12.294], [5.055, 0.104, 12.622], [0.204, 7.961, 6.512], [2.408, 4.372, 9.933], [7.562, 2.262, 10.691], [6.057, 6.637, 12.63], [5.971, 9.301, 12.964], [10.099, 2.421, 13.963], [8.663, 4.085, 9.138], [6.876, 0.864, 10.274], [3.543, 9.51, 10.067], [9.829, 6.375, 15.412], [6.436, 6.39, 11.079], [10.272, 1.794, 11.375], [8.922, 3.603, 16.563], [9.102, 10.183, 6.717], [2.8, 1.732, 5.381], [9.939, 0.973, 8.946], [10.323, 7.984, 24.192], [9.148, 9.653, 18.895], [8.472, 8.678, 16.708], [6.823, 2.736, 24.195], [1.656, 2.558, 20.614], [1.576, 4.029, 24.566], [3.323, 1.261, 22.805], [8.542, 7.852, 20.815], [10.321, 9.235, 22.609], [3.323, 2.735, 24.192], [8.392, 1.055, 19.114], [10.355, 8.983, 20.435], [1.668, 7.882, 20.754], [10.212, 2.224, 15.952], [8.573, 1.59, 24.619], [3.323, 6.512, 22.807], [6.824, 6.511, 22.806], [8.572, 9.279, 24.567], [8.573, 5.399, 23.094], [5.164, 7.842, 20.606], [10.324, 6.513, 22.803], [1.572, 1.588, 24.617], [10.277, 3.482, 20.532], [8.584, 5.046, 21.043], [5.082, 10.262, 21.096], [8.583, 6.334, 19.522], [3.323, 7.985, 24.194], [5.073, 1.589, 24.618], [1.568, 10.47, 20.888], [10.352, 1.775, 19.238], [10.322, 1.262, 22.806], [4.973, 3.19, 17.391], [6.735, 7.62, 14.964], [5.074, 6.839, 24.619], [5.11, 6.359, 19.203], [6.822, 9.234, 22.61], [10.322, 3.986, 22.612], [8.492, 10.472, 20.997], [6.814, 9.151, 20.495], [10.207, 9.765, 17.143], [6.824, 7.984, 24.193], [10.004, 4.699, 18.968], [1.059, 0.992, 17.08], [5.069, 4.029, 24.567], [8.57, 4.031, 24.569], [1.009, 3.683, 16.399], [6.823, 1.262, 22.807], [8.464, 2.545, 20.644], [8.575, 6.838, 24.619], [5.073, 0.148, 23.094], [10.419, 7.223, 19.132], [6.963, 2.507, 18.579], [3.323, 3.985, 22.609], [3.327, 3.69, 20.466], [6.768, 3.644, 20.546], [1.572, 0.149, 23.091], [5.031, 5.067, 20.953], [5.073, 5.399, 23.094], [5.072, 9.279, 24.567], [8.572, 0.15, 23.094], [6.823, 3.984, 22.611], [0.334, 8.901, 15.442], [3.452, 9.112, 20.487], [1.571, 9.279, 24.565], [5.027, 2.524, 20.308], [5.627, 6.182, 17.196], [3.323, 9.233, 22.609], [10.323, 2.735, 24.195], [10.246, 5.169, 16.925], [1.572, 5.399, 23.094], [1.572, 6.839, 24.619], [8.997, 0.901, 16.955], [4.294, 7.748, 14.132], [3.249, 6.212, 14.005], [5.053, 1.472, 18.514], [3.311, 2.592, 15.449], [5.058, 2.114, 15.429], [5.249, 1.166, 13.8], [1.787, 6.49, 19.343], [3.408, 5.046, 18.946], [6.901, 7.727, 18.787], [7.187, 7.398, 16.806], [1.672, 1.021, 19.056], [6.888, 4.105, 17.121], [5.258, 0.735, 16.759], [3.592, 0.13, 19.049], [6.481, 0.133, 19.055], [1.09, 9.628, 18.691], [6.834, 5.073, 19.174], [8.287, 5.966, 17.353], [2.996, 4.009, 16.928], [1.541, 5.953, 17.51], [3.35, 7.569, 18.956], [1.608, 5.155, 20.806], [1.644, 6.844, 14.518], [3.693, 5.146, 15.369], [6.383, 3.413, 15.307], [3.015, 2.416, 18.554]]}, "structure_after_r2SCAN": {"cell_angstrom": [10.5, 10.5, 30.0], "elements": "O O Si O O O O O O O Si O O O Si Si O O Si Si O O Si Si O O Si O Si Si O Si Si Si Si Si O Si Si O Si O Si O O O O O Si O O O O O O Si O O O O O O O Si O O Si O O O O O Hf O O Hf O O O O O Hf Hf Hf O Hf O O O O Hf O O O Hf O O Hf Hf O O O O O O O Hf O O O Hf Hf Hf O O O O O O O O Hf O O O Hf Hf Hf O Hf O Hf O O Hf O O O O Hf Hf Hf O O O Ta Ta O Ta O Ta O O Ta Ta Sc O O O O O O Sc O O O O O O O", "tags": "01011101001011010000100101111100011100000000010100001111011111011111100021121221221111222221221111221121121221112112212122112112122221121122122111111111111111111111111111", "positions_angstrom": [[8.918, 8.432, 8.56], [3.464, 10.299, 12.48], [9.775, 1.052, 7.326], [7.86, 10.101, 10.346], [1.226, 10.408, 10.822], [5.613, 0.684, 11.254], [4.837, 8.443, 8.158], [10.13, 7.643, 13.131], [6.283, 1.078, 8.774], [0.777, 1.049, 6.739], [5.803, 7.889, 13.669], [5.702, 6.305, 5.729], [1.792, 1.945, 9.499], [5.076, 6.678, 10.184], [7.134, 6.383, 6.602], [2.53, 9.646, 11.339], [3.78, 4.45, 5.474], [2.109, 9.531, 5.614], [1.842, 8.138, 6.455], [5.511, 2.351, 8.128], [9.974, 8.446, 10.781], [2.535, 3.349, 7.428], [4.111, 5.93, 6.125], [8.054, 3.822, 10.638], [6.579, 3.515, 7.905], [1.925, 8.252, 11.898], [0.532, 1.179, 10.134], [3.101, 5.427, 12.309], [0.43, 7.592, 11.732], [8.535, 8.64, 10.097], [4.159, 5.885, 7.749], [8.142, 3.76, 7.627], [2.794, 3.078, 8.997], [10.237, 3.022, 12.455], [1.864, 4.912, 11.37], [0.097, 7.538, 14.675], [8.94, 2.442, 7.027], [2.239, 0.499, 6.312], [9.228, 8.556, 6.969], [8.087, 7.658, 6.2], [5.133, 6.892, 8.592], [8.111, 5.044, 6.602], [3.501, 2.99, 6.164], [4.367, 2.756, 9.197], [4.866, 2.257, 6.654], [9.083, 4.024, 11.875], [2.849, 6.98, 5.806], [6.87, 4.896, 10.878], [3.508, 9.333, 8.487], [3.264, 0.193, 7.593], [6.653, 6.576, 8.144], [2.259, 8.384, 8.024], [7.55, 7.499, 10.67], [0.777, 6.111, 11.16], [1.163, 3.782, 12.295], [5.052, 0.126, 12.644], [0.204, 7.961, 6.512], [2.408, 4.366, 9.945], [7.534, 2.294, 10.693], [6.034, 6.668, 12.63], [5.976, 9.326, 12.981], [10.033, 2.465, 13.951], [8.663, 4.085, 9.138], [6.872, 0.884, 10.281], [3.517, 9.518, 10.065], [9.765, 6.397, 15.404], [6.422, 6.424, 11.08], [10.25, 1.842, 11.352], [8.814, 3.647, 16.56], [9.102, 10.183, 6.717], [2.8, 1.732, 5.381], [9.939, 0.973, 8.946], [10.178, 7.996, 24.201], [9.036, 9.709, 18.892], [8.37, 8.722, 16.715], [6.677, 2.748, 24.203], [1.527, 2.59, 20.614], [1.43, 4.041, 24.575], [3.177, 1.273, 22.813], [8.407, 7.882, 20.825], [10.176, 9.247, 22.617], [3.177, 2.747, 24.201], [8.268, 1.102, 19.106], [10.214, 9.022, 20.443], [1.524, 7.915, 20.762], [10.097, 2.279, 15.949], [8.428, 1.602, 24.627], [3.177, 6.524, 22.815], [6.678, 6.523, 22.815], [8.426, 9.291, 24.575], [8.428, 5.411, 23.102], [5.026, 7.88, 20.611], [10.178, 6.525, 22.811], [1.426, 1.6, 24.625], [10.136, 3.511, 20.543], [8.444, 5.067, 21.046], [4.937, 10.297, 21.096], [8.452, 6.37, 19.537], [3.178, 7.997, 24.202], [4.927, 1.601, 24.627], [1.42, 10.504, 20.889], [10.218, 1.843, 19.231], [10.177, 1.274, 22.814], [4.854, 3.236, 17.385], [6.674, 7.624, 14.973], [4.928, 6.851, 24.627], [4.974, 6.4, 19.214], [6.676, 9.246, 22.618], [10.176, 3.998, 22.621], [8.355, 10.495, 20.994], [6.674, 9.194, 20.504], [10.1, 9.805, 17.145], [6.679, 7.996, 24.202], [9.874, 4.746, 18.984], [0.943, 1.044, 17.096], [4.923, 4.042, 24.576], [8.424, 4.043, 24.577], [0.901, 3.723, 16.417], [6.678, 1.274, 22.815], [8.325, 2.571, 20.654], [8.43, 6.85, 24.627], [4.927, 0.16, 23.102], [10.283, 7.272, 19.13], [6.841, 2.562, 18.577], [3.177, 3.997, 22.617], [3.188, 3.729, 20.471], [6.638, 3.681, 20.549], [1.426, 0.161, 23.1], [4.89, 5.101, 20.954], [4.927, 5.411, 23.103], [4.926, 9.291, 24.575], [8.426, 0.162, 23.102], [6.677, 3.996, 22.619], [0.25, 8.921, 15.457], [3.309, 9.153, 20.49], [1.425, 9.291, 24.573], [4.889, 2.574, 20.291], [5.513, 6.234, 17.213], [3.177, 9.245, 22.618], [10.177, 2.747, 24.203], [10.136, 5.21, 16.945], [1.426, 5.411, 23.103], [1.426, 6.851, 24.627], [8.892, 0.949, 16.957], [4.242, 7.808, 14.108], [3.211, 6.257, 14.017], [4.92, 1.516, 18.512], [3.216, 2.687, 15.4], [4.949, 2.178, 15.435], [5.21, 1.185, 13.831], [1.657, 6.53, 19.35], [3.279, 5.091, 18.945], [6.776, 7.784, 18.803], [7.076, 7.456, 16.837], [1.538, 1.07, 19.043], [6.777, 4.158, 17.119], [5.087, 0.778, 16.756], [3.456, 0.19, 19.063], [6.352, 0.187, 19.064], [0.978, 9.664, 18.694], [6.703, 5.119, 19.182], [8.176, 6.018, 17.354], [2.886, 4.069, 16.924], [1.42, 6.015, 17.509], [3.214, 7.617, 18.968], [1.476, 5.187, 20.805], [1.596, 6.879, 14.516], [3.657, 5.222, 15.397], [6.281, 3.469, 15.311], [2.884, 2.473, 18.539]]}, "run_times": ["melt and quench of 2 cells with the learned potential PET-MAD, 64 runs (170 atoms): 2,195 to 5,505 s each on 4 vCPUs (AMD EPYC, Intel Xeon).", "r²SCAN relaxation, 126 runs (170 atoms): 146 to 971 s each on 16 vCPUs (AMD EPYC, Intel Xeon).", "HSE06 single point, 4 runs (170 atoms): 446 to 531 s each on 16 vCPUs (AMD EPYC)."]}